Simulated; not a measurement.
{"formula": "CsGaH4", "space_group": "Pnma", "property": "dielectric response", "method": {"name": "r²SCAN perturbation theory, at 0 K", "program": "dft", "known_error": "In our tests against measurements, in r²SCAN, electronic permittivities of main-group and closed-shell compounds were typically 4% too high (65 crystals), and static ones under 20 were 4% off (85, mostly measured at room temperature)."}, "notes": ["The indices and the reflectance, at normal incidence, hold well below the gap and above the vibrations, and the polarisability is by Clausius and Mossotti's relation. A single permittivity is a mean over directions, and the single index and the reflectance follow from the mean electronic permittivity. The principal indices are listed lowest first, and the birefringence is their spread.", "Tensors have x along a and y in the plane of a and b, and a Born tensor is that of the atom at its site's listed position, with a row for each direction of the field. An element's sites are numbered in the structure's order.", "The listed frequencies are harmonic, at Γ and transverse, with each degenerate set given once. Stability away from Γ wasn't calculated.", "The remaining notes are on the crystal's structure and ground state.", "The gap in r²SCAN is typically 20 to 30% too narrow, by our tests."], "caution": "Some of these results are doubtful; see the notes after them.", "values": {"static_permittivity": 5.58, "electronic_permittivity": 2.6, "ionic_permittivity": 2.98, "refractive_index": 1.61, "principal_refractive_indices": [1.606, 1.611, 1.622], "birefringence": 0.016, "reflectance_below_the_gap": 0.055, "electronic_polarisability_Å3_per_formula_unit": 9.62, "static_permittivity_tensor": [[5.73, 0, 0], [0, 6.12, 0], [0, 0, 4.89]], "electronic_permittivity_tensor": [[2.63, 0, 0], [0, 2.59, 0], [0, 0, 2.58]], "born_charges_e": [{"site": "Cs", "mean": 1.21, "tensor": [[1.25, 0, -0.09], [0, 1.21, 0], [-0.06, 0, 1.18]]}, {"site": "Ga", "mean": 1.18, "tensor": [[1.21, 0, 0.06], [0, 1.19, 0], [0.02, 0, 1.15]]}, {"site": "H1", "mean": -0.58, "tensor": [[-0.57, 0, 0.17], [0, -0.47, 0], [0.21, 0, -0.72]]}, {"site": "H2", "mean": -0.59, "tensor": [[-0.86, 0, 0.1], [0, -0.46, 0], [0.11, 0, -0.44]]}, {"site": "H3", "mean": -0.61, "tensor": [[-0.51, 0.06, -0.06], [0.06, -0.74, 0.19], [-0.05, 0.17, -0.59]]}], "infrared_active_frequencies_cm-1": [49, 57, 70, 72, 77, 78, 80, 255, 269, 290, 337, 709, 720, 725, 755, 801, 820, 829, 829, 1760, 1780, 1780, 1816, 1846, 1848, 1849], "permittivity_that_each_adds": [0.08, 0.03, 0.93, 0.31, 0.41, 0.11, 0.41, 0.0, 0.0, 0.0, 0.0, 0.2, 0.08, 0.16, 0.11, 0.02, 0.0, 0.0, 0.0, 0.04, 0.03, 0.01, 0.03, 0.0, 0.0, 0.0], "other_optical_frequencies_cm-1": [16, 35, 38, 42, 44, 46, 60, 66, 67, 75, 75, 79, 80, 80, 238, 270, 276, 276, 290, 304, 313, 319, 713, 732, 732, 736, 753, 767, 793, 815, 819, 826, 827, 828, 1760, 1768, 1770, 1790, 1797, 1807, 1821, 1843, 1850], "highest_polar_longitudinal_frequency_cm-1": 1857}, "structure": {"cell": {"a": 9.974, "b": 5.839, "c": 7.95}, "sites": [["Cs", "4c", 0.1966, 0.25, 0.1517], ["Ga", "4c", 0.0405, 0.25, 0.704], ["H", "4c", 0.1323, 0.25, 0.5416], ["H", "4c", 0.3853, 0.25, 0.8385], ["H", "8d", 0.0735, 0.0298, 0.815]], "relaxed_in": "r²SCAN", "starting_structure": "a calculated one from the Open Quantum Materials Database"}, "ground_state": {"method": "r²SCAN", "program": "dft", "energy_above_hull_meV_per_atom": 0, "magnetic_order": "none"}, "notes_on_the_results": {"notes": ["Of the 2.98 that the ions add to the mean permittivity, 0.93 comes from the vibration at 70 cm⁻¹ (kinetic energy 60% Ga and 35% Cs), 0.41 from that at 80 cm⁻¹ (69% Ga and 27% Cs) and 0.41 from that at 77 cm⁻¹ (56% Ga and 40% Cs). The polar vibrations' mean frequency, weighted by what each adds and taken over inverse squares, is 84 cm⁻¹. That leaves out those under 57 cm⁻¹, which together add only 0.08.", "The lowest optical vibration's kinetic energy is 54% Cs and 40% Ga, and the highest one's 100% H.", "The lowest frequency is too near zero to tell whether the crystal would distort, since for such a vibration a real one under 20 cm⁻¹ can't be told from an imaginary one.", "The structure's symmetry forbids piezoelectricity."]}, "run_times": {"this_property": ["r²SCAN DFPT Γ-point phonons, permittivity and Born charges with their ground state (24 atoms, 24 k-points, further k-points of its own for the field's response): 30 s on 16 vCPUs (AMD EPYC)."]}}